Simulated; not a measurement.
{"formula": "ZrAu4", "space_group": "I4/m", "property": "orbital make-up of the electronic states", "method": {"name": "r²SCAN, with Löwdin's projections of the states", "program": "our DFT code", "known_error": "In our tests on 61 crystals, our DFT code and VASP agreed within 0.05 eV on a centre and 1 point on a share nine times in ten, but another choice of orbitals often changes a share by 10 to 60% of itself, and typically moves a centre by 0.1 eV, or by 0.3 for an early metal's d and 0.7 for a metal's p."}, "notes": ["Our DFT code projects the states on free atoms' orbitals, made orthogonal by Löwdin's method, and our own script averages over energy, so counts and shares are approximate.", "A shell's centre is the mean energy of the middle 80% of its filled states, over all its element's atoms, and its marks are the means around their 10% and 90% points. Its count includes its share of the bonds, so a formally empty shell has one too.", "Energies are from the Fermi level, and states are counted down to −12 eV, or −17 for Zr 4d. A shell may have gaps between its marks, so its centre is a mean and needn't be a level. Weight in a distant band can pull a mark far out, and the centre too.", "Densities of states are of both spins, and are converged to about 5%, except beside narrow peaks and in dips. Those at the Fermi level are averaged over about 0.1 eV, so beside a steep edge they take in its tail.", "The rest of the states lies in shells that aren't named, such as most elements' outer s, or in no orbital, as between the atoms. Most metals' empty p shells aren't projected on, so their neighbours' counts and shares take in part of that weight.", "These states are calculated without spin–orbit coupling, which would split Au 5d."], "caution": "The crystal's structure or ground state is in some doubt; see the notes after the results.", "structure": {"cell": {"a": 6.62, "c": 4.116}, "sites": [["Zr", "2a", 0, 0, 0], ["Au", "8h", 0.2036, 0.3953, 0]], "relaxed_in": "r²SCAN", "starting_structure": "a guess, made by putting other elements into another crystal's structure, and relaxing or resizing it with learned potentials"}, "values": {"filled_shells": {"Zr 4d": {"electrons_per_atom": 3.2, "centre_eV": -3.52, "lower_mark_eV": -7.2, "upper_mark_eV": -0.7}, "Au 5d": {"electrons_per_atom": 9.6, "centre_eV": -5.37, "lower_mark_eV": -7.1, "upper_mark_eV": -3.5}}, "states_at_the_fermi_level_per_eV_per_atom": 0.3, "mean_states_per_eV_per_atom_in_ranges_from_the_fermi_level": {"−1.5 to 0 eV": 0.25, "−0.3 to 0 eV": 0.19, "0 to 0.3 eV": 0.54, "0 to 1.5 eV": 0.77}, "shares_at_the_fermi_level_percent": {"Zr 4d": 46, "Au 5d": 19, "the rest": 35}, "states_at_the_fermi_level_per_eV_per_atom_of_its_element": {"Zr 4d": 0.69, "Au 5d": 0.071}}, "ground_state": {"method": "r²SCAN", "program": "our DFT code", "energy_above_hull_meV_per_atom": 14, "magnetic_order": "none"}, "notes_on_the_results": {"notes": ["Within 1.5 eV of the Fermi level the density of states, per eV and atom and averaged over about 0.1 eV, is highest (1.17) at the upper end of that range. Within 1.5 eV of the Fermi level it is lowest (0.15) at −0.30 eV.", "The remaining notes are on the crystal's structure and ground state.", "The crystal lies 14 meV per atom above another structure of this formula, one from the Materials Project in space group Pnma."]}, "run_times": {"this_property": ["Our DFT code, r²SCAN single point with density of states (5 atoms, 10×10×10 k-mesh, 19×19×19 k-mesh for the density of states): 16 s on 16 vCPUs (AMD EPYC)."]}}